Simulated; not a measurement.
{"material": "amorphous Al₀.₉Tm₀.₁O₁.₅ on GaN", "family": "amorphous insulators on GaN and silicon carbide", "design": {"channel": "GaN", "host": "Al", "guest": "Tm", "share": 0.1, "nitrogen": 0}, "what": "one periodic stack of amorphous Al₀.₉Tm₀.₁O₁.₅ and GaN(0001), with two interfaces", "formula": "Al45Ga120Tm5H18N120O84", "method": "Quenched from the melt with the learned potential PET-MAD, and partly relaxed in r²SCAN (our DFT code) with the channel's inner planes held. The barriers use this stack's line-up, HSE06 edges for the channel, and dielectric-dependent PBE0 edges for the vibrating glass. The channel is two mirrored halves, whose backs are capped with hydrogen and face each other across a gap.", "check_against_measurements": {"summary": "Barriers for holes were compared with 18 photoemission values from three groups, mostly of simple oxides on GaN. A change of insulator within one group's values was 0.63 eV off, against 1.03 eV for predicting no change, but among the metal oxides alone it was hardly better than predicting no change. Barriers for electrons failed the same check (1.6 eV off, no better than no change), and oxynitrides, the interface's own dipole and the other properties are unchecked.", "properties": {"barrier for holes": {"bar": "missed, with an error in a change of 0.63 eV, where 0.5 was allowed and predicting no change gives 1.03", "least_change_taken_as_resolved": "0.65 eV"}}, "failed": {"barrier for electrons": "an error in a change of 1.63 eV, against a bar of 0.50 and 1.60 for predicting no change"}}, "known_limit": "Against 12 measured cases on GaN and SiC, ten of this method's conduction edges were within about 0.8 eV, as often high as low. MgO's was about 3 eV too low, and that of an oxide of Al and Ti 1.5 eV too high. So a change in the barrier for electrons between insulators was no better than predicting none. Where our DFT code holds a lanthanide's 4f shell in the core, it uses pslibrary's PAW files with an added f projector. That projector was set by agreement with VASP, so a repeat in VASP isn't wholly independent.", "caveats": ["The learned potential treated Tm as Lu. DFT has Tm with its 4f shell in the core, so the edges leave out any 4f levels.", "By our own rule, a cell is partly crystallised if its cations' strongest Bragg peak is over half a perfect crystal's. Glassy ones have 0.15 to 0.4 of it, and some lie between.", "The hybrid's gaps of these glasses can miss those of real films by about 2 eV either way. Silica's is 9.9 eV against a measured 8.9 (Afanas'ev and Stesmans, 2000), and MgO's barriers on GaN are 2.3 eV for holes and 0.1 for electrons, against a measured 1.2 and 2.8 (Supardan and colleagues, 2019)."], "against_photoemission": "This very pair wasn't compared. In the check's Al₂O₃ on GaN, the insulator's conduction edge over the channel's valence edge is 0.13 eV above the median of 3 series of measurements (whose values span 0.8 eV), and the barrier for holes is within 0.1 eV of the median of 2 series of measurements (whose values span 0.8 eV). This design may miss by another amount.", "quench_ps": 13.8, "partly_crystallised": false, "strongest_bragg_peak_of_the_cations": 0.176, "barriers_ev": {"electrons": 2.013, "holes": 1.807}, "r2scan_gap_at_one_k_point_ev": 1.81, "largest_force_left_ev_angstrom": 0.059, "structure_from_learned_potential": {"lattice_angstrom": [[9.567, 5.524, 0.0], [-9.567, 5.524, 0.0], [0.0, 0.0, 45.668]], "sites_fractional": [["Ga", 0.9962, 0.4973, 0.6137], ["Ga", 0.1675, 0.8292, 0.6165], ["Ga", 0.0029, 1.0, 0.6126], ["Ga", 0.1656, 0.3377, 0.6112], ["Ga", 0.3414, 0.673, 0.6137], ["Ga", 0.3308, 0.1657, 0.6113], ["Ga", 0.5015, 0.5046, 0.6147], ["Ga", 0.6736, 0.8312, 0.6125], ["Ga", 0.4979, 0.999, 0.6119], ["Ga", 0.6651, 0.3356, 0.6155], ["Ga", 0.8243, 0.6543, 0.6165], ["Ga", 0.8274, 0.1575, 0.6145], ["N", 0.1684, 0.6631, 0.6009], ["N", 0.33, 0.9974, 0.5996], ["N", 0.1654, 0.1693, 0.5989], ["N", 0.3351, 0.5035, 0.6002], ["N", 0.5075, 0.8365, 0.5995], ["N", 0.4988, 0.3358, 0.6008], ["N", 0.6666, 0.6645, 0.5991], ["N", 0.836, 0.9987, 0.5993], ["N", 0.6667, 0.168, 0.6009], ["N", 0.8322, 0.4949, 0.5993], ["N", 0.9974, 0.8272, 0.6029], ["N", 0.9932, 0.3269, 0.6004], ["Ga", 0.1668, 0.6662, 0.5579], ["Ga", 0.3322, 0.9989, 0.5571], ["Ga", 0.1663, 0.1668, 0.5565], ["Ga", 0.3346, 0.5011, 0.5572], ["Ga", 0.5011, 0.8336, 0.5569], ["Ga", 0.5009, 0.3345, 0.5576], ["Ga", 0.6672, 0.6661, 0.5571], ["Ga", 0.8335, 0.0001, 0.5569], ["Ga", 0.6673, 0.1679, 0.5578], ["Ga", 0.833, 0.4994, 0.5574], ["Ga", 0.9993, 0.8311, 0.5586], ["Ga", 0.9982, 0.3324, 0.5574], ["N", 0.0, 0.5, 0.5435], ["N", 0.1667, 0.8333, 0.5435], ["N", 0.0, 0.0, 0.5435], ["N", 0.1667, 0.3333, 0.5435], ["N", 0.3333, 0.6667, 0.5435], ["N", 0.3333, 0.1667, 0.5435], ["N", 0.5, 0.5, 0.5435], ["N", 0.6667, 0.8333, 0.5435], ["N", 0.5, 0.0, 0.5435], ["N", 0.6667, 0.3333, 0.5435], ["N", 0.8333, 0.6667, 0.5435], ["N", 0.8333, 0.1667, 0.5435], ["Ga", 0.0, 0.5, 0.5006], ["Ga", 0.1667, 0.8333, 0.5006], ["Ga", 0.0, 0.0, 0.5006], ["Ga", 0.1667, 0.3333, 0.5006], ["Ga", 0.3333, 0.6667, 0.5006], ["Ga", 0.3333, 0.1667, 0.5006], ["Ga", 0.5, 0.5, 0.5006], ["Ga", 0.6667, 0.8333, 0.5006], ["Ga", 0.5, 0.0, 0.5006], ["Ga", 0.6667, 0.3333, 0.5006], ["Ga", 0.8333, 0.6667, 0.5006], ["Ga", 0.8333, 0.1667, 0.5006], ["N", 0.1667, 0.6667, 0.4866], ["N", 0.3333, 1.0, 0.4866], ["N", 0.1667, 0.1667, 0.4866], ["N", 0.3333, 0.5, 0.4866], ["N", 0.5, 0.8333, 0.4866], ["N", 0.5, 0.3333, 0.4866], ["N", 0.6667, 0.6667, 0.4866], ["N", 0.8333, 1.0, 0.4866], ["N", 0.6667, 0.1667, 0.4866], ["N", 0.8333, 0.5, 0.4866], ["N", 0.0, 0.8333, 0.4866], ["N", 1.0, 0.3333, 0.4866], ["Ga", 0.1667, 0.6667, 0.4438], ["Ga", 0.3333, 1.0, 0.4438], ["Ga", 0.1667, 0.1667, 0.4438], ["Ga", 0.3333, 0.5, 0.4438], ["Ga", 0.5, 0.8333, 0.4438], ["Ga", 0.5, 0.3333, 0.4438], ["Ga", 0.6667, 0.6667, 0.4438], ["Ga", 0.8333, 1.0, 0.4438], ["Ga", 0.6667, 0.1667, 0.4438], ["Ga", 0.8333, 0.5, 0.4438], ["Ga", 0.0, 0.8333, 0.4438], ["Ga", 1.0, 0.3333, 0.4438], ["N", 0.0, 0.5, 0.4298], ["N", 0.1667, 0.8333, 0.4298], ["N", 0.0, 0.0, 0.4298], ["N", 0.1667, 0.3333, 0.4298], ["N", 0.3333, 0.6667, 0.4298], ["N", 0.3333, 0.1667, 0.4298], ["N", 0.5, 0.5, 0.4298], ["N", 0.6667, 0.8333, 0.4298], ["N", 0.5, 0.0, 0.4298], ["N", 0.6667, 0.3333, 0.4298], ["N", 0.8333, 0.6667, 0.4298], ["N", 0.8333, 0.1667, 0.4298], ["Ga", 0.0, 0.5, 0.3869], ["Ga", 0.1667, 0.8333, 0.3869], ["Ga", 0.0, 0.0, 0.3869], ["Ga", 0.1667, 0.3333, 0.3869], ["Ga", 0.3333, 0.6667, 0.3869], ["Ga", 0.3333, 0.1667, 0.3869], ["Ga", 0.5, 0.5, 0.3869], ["Ga", 0.6667, 0.8333, 0.3869], ["Ga", 0.5, 0.0, 0.3869], ["Ga", 0.6667, 0.3333, 0.3869], ["Ga", 0.8333, 0.6667, 0.3869], ["Ga", 0.8333, 0.1667, 0.3869], ["N", 0.1667, 0.6667, 0.3729], ["N", 0.3333, 1.0, 0.3729], ["N", 0.1667, 0.1667, 0.3729], ["N", 0.3333, 0.5, 0.3729], ["N", 0.5, 0.8333, 0.3729], ["N", 0.5, 0.3333, 0.3729], ["N", 0.6667, 0.6667, 0.3729], ["N", 0.8333, 1.0, 0.3729], ["N", 0.6667, 0.1667, 0.3729], ["N", 0.8333, 0.5, 0.3729], ["N", 0.0, 0.8333, 0.3729], ["N", 1.0, 0.3333, 0.3729], ["H", 0.3333, 1.0, 0.3505], ["H", 0.1667, 0.1667, 0.3505], ["H", 0.3333, 0.5, 0.3505], ["H", 0.5, 0.8333, 0.3505], ["H", 0.6667, 0.6667, 0.3505], ["H", 0.6667, 0.1667, 0.3505], ["H", 0.8333, 0.5, 0.3505], ["H", 0.0, 0.8333, 0.3505], ["H", 1.0, 0.3333, 0.3505], ["Ga", 0.0022, 0.4985, 0.9978], ["Ga", 0.1617, 0.8338, 0.9967], ["Ga", 0.995, 0.0012, 0.0019], ["Ga", 0.1602, 0.3279, 0.0001], ["Ga", 0.3313, 0.6611, 0.998], ["Ga", 0.3341, 0.1712, 0.9994], ["Ga", 0.5056, 0.5041, 0.0005], ["Ga", 0.6576, 0.8354, 0.9984], ["Ga", 0.4994, 0.0027, 0.0007], ["Ga", 0.671, 0.3383, 0.0015], ["Ga", 0.8329, 0.6694, 0.0028], ["Ga", 0.8295, 0.1664, 0.9997], ["N", 0.1683, 0.6707, 0.0119], ["N", 0.3285, 0.0005, 0.0122], ["N", 0.1663, 0.1656, 0.0138], ["N", 0.3322, 0.4951, 0.0133], ["N", 0.4907, 0.8318, 0.0142], ["N", 0.5017, 0.336, 0.0143], ["N", 0.6667, 0.6729, 0.0147], ["N", 0.8261, 0.9967, 0.0144], ["N", 0.6658, 0.1699, 0.0147], ["N", 0.838, 0.5032, 0.014], ["N", 0.001, 0.8363, 0.0141], ["N", 0.9977, 0.3318, 0.0147], ["Ga", 0.1674, 0.6677, 0.0555], ["Ga", 0.3321, 0.9994, 0.0559], ["Ga", 0.1672, 0.1671, 0.0569], ["Ga", 0.3331, 0.4995, 0.0564], ["Ga", 0.4986, 0.8326, 0.0566], ["Ga", 0.5001, 0.3337, 0.057], ["Ga", 0.6665, 0.6683, 0.0571], ["Ga", 0.8315, 0.9992, 0.0568], ["Ga", 0.6671, 0.167, 0.0571], ["Ga", 0.8349, 0.5, 0.0569], ["Ga", 0.0013, 0.8341, 0.0569], ["Ga", 0.9995, 0.3332, 0.0567], ["N", 0.0, 0.5, 0.0709], ["N", 0.1667, 0.8333, 0.0709], ["N", 0.0, 0.0, 0.0709], ["N", 0.1667, 0.3333, 0.0709], ["N", 0.3333, 0.6667, 0.0709], ["N", 0.3333, 0.1667, 0.0709], ["N", 0.5, 0.5, 0.0709], ["N", 0.6667, 0.8333, 0.0709], ["N", 0.5, 0.0, 0.0709], ["N", 0.6667, 0.3333, 0.0709], ["N", 0.8333, 0.6667, 0.0709], ["N", 0.8333, 0.1667, 0.0709], ["Ga", 0.0, 0.5, 0.1137], ["Ga", 0.1667, 0.8333, 0.1137], ["Ga", 0.0, 0.0, 0.1137], ["Ga", 0.1667, 0.3333, 0.1137], ["Ga", 0.3333, 0.6667, 0.1137], ["Ga", 0.3333, 0.1667, 0.1137], ["Ga", 0.5, 0.5, 0.1137], ["Ga", 0.6667, 0.8333, 0.1137], ["Ga", 0.5, 0.0, 0.1137], ["Ga", 0.6667, 0.3333, 0.1137], ["Ga", 0.8333, 0.6667, 0.1137], ["Ga", 0.8333, 0.1667, 0.1137], ["N", 0.1667, 0.6667, 0.1278], ["N", 0.3333, 1.0, 0.1278], ["N", 0.1667, 0.1667, 0.1278], ["N", 0.3333, 0.5, 0.1278], ["N", 0.5, 0.8333, 0.1278], ["N", 0.5, 0.3333, 0.1278], ["N", 0.6667, 0.6667, 0.1278], ["N", 0.8333, 1.0, 0.1278], ["N", 0.6667, 0.1667, 0.1278], ["N", 0.8333, 0.5, 0.1278], ["N", 0.0, 0.8333, 0.1278], ["N", 1.0, 0.3333, 0.1278], ["Ga", 0.1667, 0.6667, 0.1706], ["Ga", 0.3333, 1.0, 0.1706], ["Ga", 0.1667, 0.1667, 0.1706], ["Ga", 0.3333, 0.5, 0.1706], ["Ga", 0.5, 0.8333, 0.1706], ["Ga", 0.5, 0.3333, 0.1706], ["Ga", 0.6667, 0.6667, 0.1706], ["Ga", 0.8333, 1.0, 0.1706], ["Ga", 0.6667, 0.1667, 0.1706], ["Ga", 0.8333, 0.5, 0.1706], ["Ga", 0.0, 0.8333, 0.1706], ["Ga", 1.0, 0.3333, 0.1706], ["N", 0.0, 0.5, 0.1846], ["N", 0.1667, 0.8333, 0.1846], ["N", 0.0, 0.0, 0.1846], ["N", 0.1667, 0.3333, 0.1846], ["N", 0.3333, 0.6667, 0.1846], ["N", 0.3333, 0.1667, 0.1846], ["N", 0.5, 0.5, 0.1846], ["N", 0.6667, 0.8333, 0.1846], ["N", 0.5, 0.0, 0.1846], ["N", 0.6667, 0.3333, 0.1846], ["N", 0.8333, 0.6667, 0.1846], ["N", 0.8333, 0.1667, 0.1846], ["Ga", 0.0, 0.5, 0.2275], ["Ga", 0.1667, 0.8333, 0.2275], ["Ga", 0.0, 0.0, 0.2275], ["Ga", 0.1667, 0.3333, 0.2275], ["Ga", 0.3333, 0.6667, 0.2275], ["Ga", 0.3333, 0.1667, 0.2275], ["Ga", 0.5, 0.5, 0.2275], ["Ga", 0.6667, 0.8333, 0.2275], ["Ga", 0.5, 0.0, 0.2275], ["Ga", 0.6667, 0.3333, 0.2275], ["Ga", 0.8333, 0.6667, 0.2275], ["Ga", 0.8333, 0.1667, 0.2275], ["N", 0.1667, 0.6667, 0.2415], ["N", 0.3333, 1.0, 0.2415], ["N", 0.1667, 0.1667, 0.2415], ["N", 0.3333, 0.5, 0.2415], ["N", 0.5, 0.8333, 0.2415], ["N", 0.5, 0.3333, 0.2415], ["N", 0.6667, 0.6667, 0.2415], ["N", 0.8333, 1.0, 0.2415], ["N", 0.6667, 0.1667, 0.2415], ["N", 0.8333, 0.5, 0.2415], ["N", 0.0, 0.8333, 0.2415], ["N", 1.0, 0.3333, 0.2415], ["H", 0.3333, 1.0, 0.2638], ["H", 0.1667, 0.1667, 0.2638], ["H", 0.3333, 0.5, 0.2638], ["H", 0.5, 0.8333, 0.2638], ["H", 0.6667, 0.6667, 0.2638], ["H", 0.6667, 0.1667, 0.2638], ["H", 0.8333, 0.5, 0.2638], ["H", 0.0, 0.8333, 0.2638], ["H", 1.0, 0.3333, 0.2638], ["O", 0.8929, 0.19, 0.8512], ["O", 0.1652, 0.3421, 0.6528], ["O", 0.7724, 0.9646, 0.8083], ["O", 0.1197, 0.838, 0.9555], ["Al", 0.3181, 0.4069, 0.881], ["Al", 0.181, 0.799, 0.9218], ["Al", 0.5622, 0.7901, 0.8742], ["O", 0.3336, 0.1586, 0.7972], ["Al", 0.1374, 0.3213, 0.7728], ["Al", 0.17, 0.1894, 0.6655], ["Al", 0.0433, 0.2336, 0.7192], ["O", 0.7817, 0.4889, 0.8348], ["Al", 0.3485, 0.265, 0.7252], ["Al", 0.4557, 0.1333, 0.8174], ["Al", 0.2876, 0.7652, 0.6762], ["O", 0.3243, 0.5997, 0.9583], ["O", 0.829, 0.1461, 0.9607], ["Al", 0.7887, 0.1462, 0.889], ["O", 0.9356, 0.7404, 0.8627], ["O", 0.2328, 0.8996, 0.7693], ["Al", 0.8706, 0.9905, 0.7473], ["O", 0.1917, 0.8157, 0.6552], ["O", 0.4877, 0.9909, 0.6523], ["Al", 0.5721, 0.7838, 0.7323], ["Al", 0.0473, 0.3447, 0.8384], ["Al", 0.7003, 0.5237, 0.9451], ["Tm", 0.6454, 0.0634, 0.7931], ["O", 0.7113, 0.9591, 0.8682], ["O", 0.6676, 0.3563, 0.9596], ["O", 0.3975, 0.4582, 0.9178], ["Al", 0.6808, 0.4371, 0.7401], ["O", 0.0013, 0.9222, 0.7619], ["O", 0.0061, 0.0138, 0.858], ["Al", 0.5368, 0.9114, 0.9342], ["O", 0.3599, 0.8589, 0.9232], ["O", 0.7661, 0.5735, 0.6517], ["Al", 0.5306, 0.1903, 0.946], ["O", 0.2753, 0.6857, 0.8107], ["O", 0.5183, 0.0533, 0.7537], ["O", 0.8248, 0.7415, 0.807], ["Al", 0.6091, 0.459, 0.6729], ["Al", 0.6239, 0.0098, 0.6743], ["O", 0.7232, 0.502, 0.7046], ["O", 0.8358, 0.3344, 0.8895], ["Al", 0.3981, 0.3411, 0.7843], ["Al", 0.6906, 0.4303, 0.8019], ["O", 0.2258, 0.2136, 0.901], ["Al", 0.7931, 0.7046, 0.8875], ["O", 0.9017, 0.0234, 0.7081], ["O", 0.5261, 0.0412, 0.9609], ["O", 0.7171, 0.5423, 0.9068], ["O", 0.7855, 0.0892, 0.6551], ["O", 0.1309, 0.2981, 0.9588], ["Al", 0.0167, 0.4799, 0.8922], ["O", 0.7254, 0.0322, 0.7499], ["O", 0.7143, 0.8039, 0.7556], ["O", 0.4747, 0.6227, 0.7092], ["O", 0.4612, 0.316, 0.6943], ["O", 0.6367, 0.1429, 0.6966], ["Al", 0.7063, 0.7918, 0.7959], ["Al", 0.3046, 0.5729, 0.7244], ["Al", 0.9282, 0.7428, 0.7767], ["O", 0.2099, 0.5924, 0.6944], ["Al", 0.4817, 0.6281, 0.9395], ["O", 0.305, 0.0831, 0.7284], ["O", 0.6244, 0.3066, 0.6558], ["O", 0.2379, 0.2299, 0.7596], ["O", 0.0335, 0.4941, 0.9595], ["O", 0.0653, 0.6441, 0.9052], ["O", 0.405, 0.7024, 0.7535], ["O", 0.3922, 0.709, 0.6543], ["O", 0.5412, 0.4466, 0.8086], ["Al", 0.6718, 0.1442, 0.7339], ["O", 0.1425, 0.4392, 0.9063], ["O", 0.4105, 0.8068, 0.8632], ["Al", 0.8505, 0.0145, 0.8437], ["O", 0.5126, 0.1644, 0.8534], ["O", 0.8951, 0.8365, 0.9113], ["O", 0.3153, 0.4487, 0.7876], ["O", 0.376, 0.563, 0.8559], ["O", 0.2916, 0.148, 0.6511], ["Al", 0.0978, 0.4348, 0.6738], ["Tm", 0.4224, 0.1131, 0.6803], ["Al", 0.2413, 0.8348, 0.8066], ["O", 0.5318, 0.7557, 0.9111], ["Al", 0.3755, 0.6291, 0.7907], ["O", 0.4726, 0.4056, 0.8646], ["O", 0.6282, 0.2487, 0.7991], ["O", 0.985, 0.9998, 0.9605], ["Al", 0.8467, 0.9772, 0.6715], ["O", 0.9914, 0.1697, 0.7546], ["O", 0.4917, 0.2353, 0.9116], ["Al", 0.9608, 0.8401, 0.9453], ["O", 0.5372, 0.6851, 0.8085], ["O", 0.7521, 0.3248, 0.7362], ["O", 0.037, 0.7148, 0.8014], ["Tm", 0.408, 0.986, 0.8819], ["O", 0.0432, 0.3342, 0.8013], ["O", 0.1753, 0.4139, 0.7378], ["Al", 0.1593, 0.4644, 0.9439], ["O", 0.9374, 0.1401, 0.9069], ["Al", 0.3523, 0.9566, 0.7398], ["Al", 0.3625, 0.2814, 0.9257], ["Tm", 0.6387, 0.357, 0.8766], ["O", 0.0088, 0.0393, 0.6533], ["O", 0.2118, 0.9111, 0.8386], ["O", 0.5573, 0.5388, 0.9603], ["Al", 0.2013, 0.0494, 0.7664], ["O", 0.839, 0.6746, 0.9617], ["O", 0.5086, 0.5322, 0.6557], ["O", 0.092, 0.5136, 0.8542], ["O", 0.4395, 0.9681, 0.8085], ["O", 0.5006, 0.3701, 0.7507], ["Al", 0.5318, 0.6936, 0.6721], ["O", 0.6176, 0.0573, 0.907], ["O", 0.9839, 0.4698, 0.6539], ["Tm", 0.8063, 0.3724, 0.6868], ["O", 0.7028, 0.8197, 0.6537], ["O", 0.6568, 0.6951, 0.8624], ["O", 0.1886, 0.2284, 0.7028], ["Al", 0.0727, 0.165, 0.882], ["O", 0.5908, 0.8149, 0.9604], ["O", 0.7848, 0.5492, 0.7697], ["O", 0.9702, 0.3106, 0.6971], ["O", 0.3732, 0.1992, 0.9591], ["O", 0.1956, 0.9309, 0.896], ["O", 0.1642, 0.3067, 0.8574], ["Al", 0.2749, 0.6447, 0.8495], ["Al", 0.9075, 0.6624, 0.8294], ["Al", 0.0906, 0.9064, 0.8654], ["O", 0.6049, 0.8709, 0.6971], ["Al", 0.522, 0.5482, 0.84], ["Al", 0.9691, 0.1442, 0.9454], ["O", 0.3522, 0.8853, 0.7057]]}, "structure_after_r2scan": {"lattice_angstrom": [[9.567, 5.524, 0.0], [-9.567, 5.524, 0.0], [0.0, 0.0, 45.668]], "sites_fractional": [["Ga", 0.9973, 0.4969, 0.6141], ["Ga", 0.1681, 0.8283, 0.6169], ["Ga", 0.0036, 0.9999, 0.613], ["Ga", 0.1666, 0.3374, 0.6117], ["Ga", 0.3428, 0.6732, 0.6143], ["Ga", 0.3313, 0.165, 0.6118], ["Ga", 0.5025, 0.5044, 0.6153], ["Ga", 0.675, 0.831, 0.6129], ["Ga", 0.4987, 0.9988, 0.6123], ["Ga", 0.6657, 0.3345, 0.6159], ["Ga", 0.8253, 0.6542, 0.6173], ["Ga", 0.8285, 0.1574, 0.6148], ["N", 0.1696, 0.6625, 0.601], ["N", 0.3307, 0.9969, 0.5998], ["N", 0.1663, 0.1691, 0.5991], ["N", 0.3362, 0.5035, 0.6006], ["N", 0.5085, 0.8364, 0.5997], ["N", 0.4994, 0.3354, 0.601], ["N", 0.6675, 0.664, 0.5993], ["N", 0.8369, 0.9985, 0.5994], ["N", 0.6677, 0.1677, 0.6009], ["N", 0.8331, 0.4948, 0.5998], ["N", 0.9984, 0.8273, 0.6031], ["N", 0.9944, 0.3268, 0.6006], ["Ga", 0.167, 0.6662, 0.5581], ["Ga", 0.3323, 0.9988, 0.5573], ["Ga", 0.1664, 0.1669, 0.5567], ["Ga", 0.3348, 0.5013, 0.5575], ["Ga", 0.5013, 0.8336, 0.5572], ["Ga", 0.5009, 0.3346, 0.5579], ["Ga", 0.6672, 0.6661, 0.5574], ["Ga", 0.8336, 0.0, 0.557], ["Ga", 0.6674, 0.1679, 0.5579], ["Ga", 0.8331, 0.4994, 0.5577], ["Ga", 0.9993, 0.8311, 0.5589], ["Ga", 0.9984, 0.3324, 0.5576], ["N", 0.0, 0.5, 0.5435], ["N", 0.1667, 0.8333, 0.5435], ["N", 0.0, 0.0, 0.5435], ["N", 0.1667, 0.3333, 0.5435], ["N", 0.3333, 0.6667, 0.5435], ["N", 0.3333, 0.1667, 0.5435], ["N", 0.5, 0.5, 0.5435], ["N", 0.6667, 0.8333, 0.5435], ["N", 0.5, 0.0, 0.5435], ["N", 0.6667, 0.3333, 0.5435], ["N", 0.8333, 0.6667, 0.5435], ["N", 0.8333, 0.1667, 0.5435], ["Ga", 0.0, 0.5, 0.5006], ["Ga", 0.1667, 0.8333, 0.5006], ["Ga", 0.0, 0.0, 0.5006], ["Ga", 0.1667, 0.3333, 0.5006], ["Ga", 0.3333, 0.6667, 0.5006], ["Ga", 0.3333, 0.1667, 0.5006], ["Ga", 0.5, 0.5, 0.5006], ["Ga", 0.6667, 0.8333, 0.5006], ["Ga", 0.5, 0.0, 0.5006], ["Ga", 0.6667, 0.3333, 0.5006], ["Ga", 0.8333, 0.6667, 0.5006], ["Ga", 0.8333, 0.1667, 0.5006], ["N", 0.1667, 0.6667, 0.4866], ["N", 0.3333, 1.0, 0.4866], ["N", 0.1667, 0.1667, 0.4866], ["N", 0.3333, 0.5, 0.4866], ["N", 0.5, 0.8333, 0.4866], ["N", 0.5, 0.3333, 0.4866], ["N", 0.6667, 0.6667, 0.4866], ["N", 0.8333, 1.0, 0.4866], ["N", 0.6667, 0.1667, 0.4866], ["N", 0.8333, 0.5, 0.4866], ["N", 0.0, 0.8333, 0.4866], ["N", 1.0, 0.3333, 0.4866], ["Ga", 0.1667, 0.6667, 0.4438], ["Ga", 0.3333, 1.0, 0.4438], ["Ga", 0.1667, 0.1667, 0.4438], ["Ga", 0.3333, 0.5, 0.4438], ["Ga", 0.5, 0.8333, 0.4438], ["Ga", 0.5, 0.3333, 0.4438], ["Ga", 0.6667, 0.6667, 0.4438], ["Ga", 0.8333, 1.0, 0.4438], ["Ga", 0.6667, 0.1667, 0.4438], ["Ga", 0.8333, 0.5, 0.4438], ["Ga", 0.0, 0.8333, 0.4438], ["Ga", 1.0, 0.3333, 0.4438], ["N", 0.0, 0.5, 0.4298], ["N", 0.1667, 0.8333, 0.4298], ["N", 0.0, 0.0, 0.4298], ["N", 0.1667, 0.3333, 0.4298], ["N", 0.3333, 0.6667, 0.4298], ["N", 0.3333, 0.1667, 0.4298], ["N", 0.5, 0.5, 0.4298], ["N", 0.6667, 0.8333, 0.4298], ["N", 0.5, 0.0, 0.4298], ["N", 0.6667, 0.3333, 0.4298], ["N", 0.8333, 0.6667, 0.4298], ["N", 0.8333, 0.1667, 0.4298], ["Ga", 0.0, 0.5, 0.3869], ["Ga", 0.1667, 0.8333, 0.3869], ["Ga", 0.0, 0.0, 0.3869], ["Ga", 0.1667, 0.3333, 0.3869], ["Ga", 0.3333, 0.6667, 0.3869], ["Ga", 0.3333, 0.1667, 0.3869], ["Ga", 0.5, 0.5, 0.3869], ["Ga", 0.6667, 0.8333, 0.3869], ["Ga", 0.5, 0.0, 0.3869], ["Ga", 0.6667, 0.3333, 0.3869], ["Ga", 0.8333, 0.6667, 0.3869], ["Ga", 0.8333, 0.1667, 0.3869], ["N", 0.1667, 0.6667, 0.3729], ["N", 0.3333, 1.0, 0.3729], ["N", 0.1667, 0.1667, 0.3729], ["N", 0.3333, 0.5, 0.3729], ["N", 0.5, 0.8333, 0.3729], ["N", 0.5, 0.3333, 0.3729], ["N", 0.6667, 0.6667, 0.3729], ["N", 0.8333, 1.0, 0.3729], ["N", 0.6667, 0.1667, 0.3729], ["N", 0.8333, 0.5, 0.3729], ["N", 0.0, 0.8333, 0.3729], ["N", 1.0, 0.3333, 0.3729], ["H", 0.3333, 1.0, 0.3505], ["H", 0.1667, 0.1667, 0.3505], ["H", 0.3333, 0.5, 0.3505], ["H", 0.5, 0.8333, 0.3505], ["H", 0.6667, 0.6667, 0.3505], ["H", 0.6667, 0.1667, 0.3505], ["H", 0.8333, 0.5, 0.3505], ["H", 0.0, 0.8333, 0.3505], ["H", 1.0, 0.3333, 0.3505], ["Ga", 0.0028, 0.4993, 0.9984], ["Ga", 0.1623, 0.8342, 0.9971], ["Ga", 0.9957, 0.0015, 0.0021], ["Ga", 0.1611, 0.3287, 0.0004], ["Ga", 0.332, 0.6619, 0.998], ["Ga", 0.3346, 0.1719, 0.9995], ["Ga", 0.5056, 0.5046, 0.0006], ["Ga", 0.6581, 0.8359, 0.9985], ["Ga", 0.5003, 0.0034, 0.0007], ["Ga", 0.6715, 0.3393, 0.0016], ["Ga", 0.8333, 0.6703, 0.003], ["Ga", 0.8308, 0.1674, 0.9999], ["N", 0.1694, 0.6716, 0.0122], ["N", 0.3294, 0.0013, 0.0123], ["N", 0.1669, 0.1663, 0.014], ["N", 0.3329, 0.4961, 0.0135], ["N", 0.4914, 0.8327, 0.0143], ["N", 0.5022, 0.3369, 0.0145], ["N", 0.667, 0.6735, 0.0148], ["N", 0.8269, 0.9971, 0.0145], ["N", 0.6669, 0.1709, 0.0147], ["N", 0.8382, 0.504, 0.0142], ["N", 0.0016, 0.8369, 0.0143], ["N", 0.9987, 0.3325, 0.015], ["Ga", 0.1676, 0.6679, 0.0555], ["Ga", 0.3322, 0.9995, 0.0559], ["Ga", 0.1672, 0.1672, 0.0569], ["Ga", 0.3332, 0.4996, 0.0564], ["Ga", 0.4985, 0.8328, 0.0566], ["Ga", 0.5002, 0.3339, 0.057], ["Ga", 0.6664, 0.6684, 0.0571], ["Ga", 0.8314, 0.9991, 0.0568], ["Ga", 0.6673, 0.1672, 0.057], ["Ga", 0.8348, 0.5001, 0.0569], ["Ga", 0.0012, 0.8341, 0.057], ["Ga", 0.9996, 0.3332, 0.0569], ["N", 0.0, 0.5, 0.0709], ["N", 0.1667, 0.8333, 0.0709], ["N", 0.0, 0.0, 0.0709], ["N", 0.1667, 0.3333, 0.0709], ["N", 0.3333, 0.6667, 0.0709], ["N", 0.3333, 0.1667, 0.0709], ["N", 0.5, 0.5, 0.0709], ["N", 0.6667, 0.8333, 0.0709], ["N", 0.5, 0.0, 0.0709], ["N", 0.6667, 0.3333, 0.0709], ["N", 0.8333, 0.6667, 0.0709], ["N", 0.8333, 0.1667, 0.0709], ["Ga", 0.0, 0.5, 0.1137], ["Ga", 0.1667, 0.8333, 0.1137], ["Ga", 0.0, 0.0, 0.1137], ["Ga", 0.1667, 0.3333, 0.1137], ["Ga", 0.3333, 0.6667, 0.1137], ["Ga", 0.3333, 0.1667, 0.1137], ["Ga", 0.5, 0.5, 0.1137], ["Ga", 0.6667, 0.8333, 0.1137], ["Ga", 0.5, 0.0, 0.1137], ["Ga", 0.6667, 0.3333, 0.1137], ["Ga", 0.8333, 0.6667, 0.1137], ["Ga", 0.8333, 0.1667, 0.1137], ["N", 0.1667, 0.6667, 0.1278], ["N", 0.3333, 1.0, 0.1278], ["N", 0.1667, 0.1667, 0.1278], ["N", 0.3333, 0.5, 0.1278], ["N", 0.5, 0.8333, 0.1278], ["N", 0.5, 0.3333, 0.1278], ["N", 0.6667, 0.6667, 0.1278], ["N", 0.8333, 1.0, 0.1278], ["N", 0.6667, 0.1667, 0.1278], ["N", 0.8333, 0.5, 0.1278], ["N", 0.0, 0.8333, 0.1278], ["N", 1.0, 0.3333, 0.1278], ["Ga", 0.1667, 0.6667, 0.1706], ["Ga", 0.3333, 1.0, 0.1706], ["Ga", 0.1667, 0.1667, 0.1706], ["Ga", 0.3333, 0.5, 0.1706], ["Ga", 0.5, 0.8333, 0.1706], ["Ga", 0.5, 0.3333, 0.1706], ["Ga", 0.6667, 0.6667, 0.1706], ["Ga", 0.8333, 1.0, 0.1706], ["Ga", 0.6667, 0.1667, 0.1706], ["Ga", 0.8333, 0.5, 0.1706], ["Ga", 0.0, 0.8333, 0.1706], ["Ga", 1.0, 0.3333, 0.1706], ["N", 0.0, 0.5, 0.1846], ["N", 0.1667, 0.8333, 0.1846], ["N", 0.0, 0.0, 0.1846], ["N", 0.1667, 0.3333, 0.1846], ["N", 0.3333, 0.6667, 0.1846], ["N", 0.3333, 0.1667, 0.1846], ["N", 0.5, 0.5, 0.1846], ["N", 0.6667, 0.8333, 0.1846], ["N", 0.5, 0.0, 0.1846], ["N", 0.6667, 0.3333, 0.1846], ["N", 0.8333, 0.6667, 0.1846], ["N", 0.8333, 0.1667, 0.1846], ["Ga", 0.0, 0.5, 0.2275], ["Ga", 0.1667, 0.8333, 0.2275], ["Ga", 0.0, 0.0, 0.2275], ["Ga", 0.1667, 0.3333, 0.2275], ["Ga", 0.3333, 0.6667, 0.2275], ["Ga", 0.3333, 0.1667, 0.2275], ["Ga", 0.5, 0.5, 0.2275], ["Ga", 0.6667, 0.8333, 0.2275], ["Ga", 0.5, 0.0, 0.2275], ["Ga", 0.6667, 0.3333, 0.2275], ["Ga", 0.8333, 0.6667, 0.2275], ["Ga", 0.8333, 0.1667, 0.2275], ["N", 0.1667, 0.6667, 0.2415], ["N", 0.3333, 1.0, 0.2415], ["N", 0.1667, 0.1667, 0.2415], ["N", 0.3333, 0.5, 0.2415], ["N", 0.5, 0.8333, 0.2415], ["N", 0.5, 0.3333, 0.2415], ["N", 0.6667, 0.6667, 0.2415], ["N", 0.8333, 1.0, 0.2415], ["N", 0.6667, 0.1667, 0.2415], ["N", 0.8333, 0.5, 0.2415], ["N", 0.0, 0.8333, 0.2415], ["N", 1.0, 0.3333, 0.2415], ["H", 0.3333, 1.0, 0.2638], ["H", 0.1667, 0.1667, 0.2638], ["H", 0.3333, 0.5, 0.2638], ["H", 0.5, 0.8333, 0.2638], ["H", 0.6667, 0.6667, 0.2638], ["H", 0.6667, 0.1667, 0.2638], ["H", 0.8333, 0.5, 0.2638], ["H", 0.0, 0.8333, 0.2638], ["H", 1.0, 0.3333, 0.2638], ["O", 0.9021, 0.1906, 0.8523], ["O", 0.1669, 0.3421, 0.6533], ["O", 0.7784, 0.9663, 0.8084], ["O", 0.1195, 0.8362, 0.9561], ["Al", 0.3242, 0.406, 0.8804], ["Al", 0.1813, 0.797, 0.9225], ["Al", 0.5656, 0.791, 0.8743], ["O", 0.3352, 0.1605, 0.7979], ["Al", 0.141, 0.325, 0.773], ["Al", 0.1708, 0.189, 0.6661], ["Al", 0.0454, 0.2339, 0.7196], ["O", 0.7829, 0.4903, 0.8354], ["Al", 0.3499, 0.2667, 0.7259], ["Al", 0.4565, 0.1345, 0.818], ["Al", 0.2897, 0.7657, 0.6767], ["O", 0.3235, 0.5982, 0.9586], ["O", 0.8319, 0.1455, 0.9611], ["Al", 0.7911, 0.1446, 0.8894], ["O", 0.9381, 0.7416, 0.8632], ["O", 0.2353, 0.901, 0.77], ["Al", 0.8749, 0.9915, 0.7478], ["O", 0.1923, 0.8133, 0.6555], ["O", 0.4902, 0.9951, 0.6526], ["Al", 0.5795, 0.7943, 0.733], ["Al", 0.0522, 0.347, 0.8386], ["Al", 0.7, 0.5252, 0.9452], ["Tm", 0.6445, 0.0611, 0.7937], ["O", 0.7142, 0.9598, 0.8681], ["O", 0.6675, 0.3581, 0.96], ["O", 0.3977, 0.4571, 0.9176], ["Al", 0.6831, 0.4371, 0.7408], ["O", 0.0044, 0.9237, 0.7627], ["O", 0.0099, 0.0144, 0.8582], ["Al", 0.5381, 0.9108, 0.9343], ["O", 0.3604, 0.8575, 0.9237], ["O", 0.7709, 0.5773, 0.6528], ["Al", 0.5313, 0.1912, 0.9462], ["O", 0.2792, 0.6874, 0.8111], ["O", 0.5196, 0.0552, 0.7539], ["O", 0.8285, 0.742, 0.8075], ["Al", 0.6123, 0.4616, 0.6737], ["Al", 0.6264, 0.0134, 0.6744], ["O", 0.7249, 0.5022, 0.7054], ["O", 0.8368, 0.3327, 0.8897], ["Al", 0.4002, 0.3427, 0.7847], ["Al", 0.6929, 0.4305, 0.8025], ["O", 0.2274, 0.2132, 0.9007], ["Al", 0.795, 0.7055, 0.8878], ["O", 0.9057, 0.0253, 0.7084], ["O", 0.5271, 0.0425, 0.9611], ["O", 0.7189, 0.5431, 0.907], ["O", 0.788, 0.0918, 0.6552], ["O", 0.1317, 0.298, 0.9593], ["Al", 0.0172, 0.4801, 0.8924], ["O", 0.7231, 0.0268, 0.7497], ["O", 0.7194, 0.8054, 0.756], ["O", 0.4815, 0.6304, 0.7098], ["O", 0.463, 0.3175, 0.695], ["O", 0.6403, 0.1455, 0.697], ["Al", 0.7109, 0.7929, 0.7961], ["Al", 0.311, 0.5766, 0.725], ["Al", 0.9317, 0.7433, 0.7772], ["O", 0.2138, 0.5938, 0.695], ["Al", 0.4802, 0.6265, 0.9393], ["O", 0.307, 0.0844, 0.7291], ["O", 0.6262, 0.3087, 0.6563], ["O", 0.2403, 0.2317, 0.7601], ["O", 0.0336, 0.4938, 0.9603], ["O", 0.0634, 0.6427, 0.906], ["O", 0.4104, 0.7085, 0.754], ["O", 0.3959, 0.7119, 0.6547], ["O", 0.5442, 0.4482, 0.8089], ["Al", 0.6733, 0.1437, 0.7343], ["O", 0.1389, 0.4369, 0.9069], ["O", 0.4137, 0.8065, 0.8637], ["Al", 0.8545, 0.0145, 0.844], ["O", 0.5144, 0.1642, 0.8539], ["O", 0.8931, 0.8368, 0.9119], ["O", 0.3196, 0.4521, 0.7879], ["O", 0.3807, 0.564, 0.8561], ["O", 0.2932, 0.1492, 0.6516], ["Al", 0.1012, 0.4359, 0.6745], ["Tm", 0.4242, 0.1151, 0.6814], ["Al", 0.2438, 0.8359, 0.8073], ["O", 0.5339, 0.7554, 0.9113], ["Al", 0.3805, 0.6327, 0.791], ["O", 0.4778, 0.4066, 0.8646], ["O", 0.6297, 0.249, 0.8], ["O", 0.9872, 0.9997, 0.9609], ["Al", 0.848, 0.979, 0.6721], ["O", 0.9924, 0.1719, 0.7551], ["O", 0.4934, 0.2358, 0.9119], ["Al", 0.9615, 0.8398, 0.9454], ["O", 0.5417, 0.6889, 0.8088], ["O", 0.7546, 0.3243, 0.737], ["O", 0.0403, 0.7156, 0.8021], ["Tm", 0.4073, 0.9849, 0.8822], ["O", 0.048, 0.3388, 0.8016], ["O", 0.1812, 0.4166, 0.738], ["Al", 0.1576, 0.4635, 0.9443], ["O", 0.9397, 0.1389, 0.9073], ["Al", 0.3534, 0.9569, 0.7403], ["Al", 0.3626, 0.2802, 0.9257], ["Tm", 0.643, 0.3575, 0.8766], ["O", 0.0098, 0.0403, 0.6536], ["O", 0.2159, 0.9104, 0.84], ["O", 0.5566, 0.5389, 0.9605], ["Al", 0.2038, 0.0511, 0.767], ["O", 0.8381, 0.6758, 0.9622], ["O", 0.5117, 0.5346, 0.6563], ["O", 0.096, 0.5154, 0.8546], ["O", 0.4397, 0.9692, 0.809], ["O", 0.5027, 0.3702, 0.7514], ["Al", 0.5364, 0.6975, 0.6727], ["O", 0.6197, 0.0556, 0.9073], ["O", 0.9873, 0.4696, 0.6542], ["Tm", 0.8093, 0.3744, 0.6875], ["O", 0.7062, 0.8216, 0.654], ["O", 0.6601, 0.6959, 0.8627], ["O", 0.1899, 0.2271, 0.7033], ["Al", 0.0743, 0.1679, 0.8817], ["O", 0.5893, 0.8144, 0.9609], ["O", 0.7878, 0.5494, 0.7704], ["O", 0.9735, 0.3127, 0.6978], ["O", 0.3739, 0.2003, 0.9594], ["O", 0.1952, 0.9297, 0.8971], ["O", 0.1703, 0.3095, 0.8572], ["Al", 0.2792, 0.6452, 0.8497], ["Al", 0.9108, 0.6632, 0.83], ["Al", 0.0933, 0.9072, 0.866], ["O", 0.6108, 0.8764, 0.6971], ["Al", 0.5264, 0.5496, 0.8401], ["Al", 0.9716, 0.1438, 0.9456], ["O", 0.354, 0.8868, 0.706]]}, "definitions": "The barrier for holes is the channel's valence edge less the insulator's, and that for electrons is the insulator's conduction edge less the channel's. By our own rule, the glass's valence edge passes over one filled level for every 20 anions, which in oxides usually puts it 0.2 to 0.7 eV under the highest, and with nitrogen can put it further. Its conduction edge passes over up to as many empty levels that are spread over fewer than ten atoms.", "run_times": ["r²SCAN and HSE06 on the channel's crystal in our DFT code (4 atoms): 11 s on 16 vCPUs (Intel Xeon).", "melt, quench and vibrations of the glass with PET-MAD, 6 runs (120 atoms): 2,430 to 3,063 s each on 4 vCPUs (AMD EPYC).", "r²SCAN relaxation of the glass in our DFT code, 6 runs (120 atoms): 122 to 1,299 s each on 16 vCPUs (AMD EPYC, Intel Xeon).", "levels of the glass in our DFT code, once with HSE06 and twice with dielectric-dependent PBE0, 6 runs (120 atoms): 154 to 300 s each on 16 vCPUs (AMD EPYC, Intel Xeon).", "melt and quench of the insulator on the channel with PET-MAD, 10 runs (302 atoms): 809 to 3,175 s each on 16 vCPUs (AMD EPYC, Intel Xeon).", "r²SCAN relaxation of the stack in our DFT code, 10 runs (392 atoms): 352 to 1,225 s each on 16 vCPUs (AMD EPYC, Intel Xeon)."]}